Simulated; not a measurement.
{"formula": "Ga2SbS4", "space_group": "I4/m", "property": "effective masses", "method": {"name": "r²SCAN+rVV10 without spin–orbit coupling or phonons, as the bare bands' conductivity masses, averaged over each edge's carriers at 300 K", "program": "The DFT code and BoltzTraP2 26.3.1"}, "notes": ["A carrier's mass is the harmonic mean over directions.", "The distance to the next band is the least at one k-point, among the states within 0.1 eV of the edge.", "Spin–orbit coupling on its heavy atoms can change the masses markedly.", "The moments are held in their order, which a real crystal may have lost at 300 K. Another order, even of nearly the same energy, can halve or double a heavy mass.", "The magnetic cell is 4 times as large as the crystal's primitive cell. That folds the bands, so the next band can be the same one, brought from another wavevector.", "The remaining notes are on the crystal's structure and ground state.", "Another structure of this formula, one built by analogy with a form of BiGa₂S₄, in space group P4/nnc, lies 103 meV per atom below the crystal.", "Where the moments lie on non-metals, the gap in r²SCAN+rVV10 can be far narrower than a hybrid functional's.", "r²SCAN+rVV10 can choose the wrong magnetic order, or give one to a crystal that really has none."], "caution": "Some of these results are doubtful; see the notes after them.", "structure": {"cell": {"a": 7.343, "c": 6.064}, "sites": [["Ga", "4d", 0, 0.5, 0.25], ["Sb", "2a", 0, 0, 0], ["S", "8h", 0.1689, 0.3378, 0]], "relaxed_in": "r²SCAN+rVV10", "starting_structure": "a calculated one from the Alexandria database"}, "values": {"electron_mass_mₑ": 8.4, "electron_masses_by_direction_mₑ": {"in the ab plane": 7.4, "along c": 12}, "electron_density_of_states_mass_mₑ": 9.3, "effective_density_of_conduction_states_at_300_K_per_cm3": 7.1e+20, "distance_to_the_next_conduction_band_of_its_spin_eV": 0.0, "hole_mass_mₑ": 3.0, "hole_masses_by_direction_mₑ": {"in the ab plane": 3.3, "along c": 2.5}, "hole_density_of_states_mass_mₑ": 5.2, "effective_density_of_valence_states_at_300_K_per_cm3": 3e+20, "distance_to_the_next_valence_band_of_its_spin_eV": 0.03}, "ground_state": {"method": "r²SCAN+rVV10", "program": "dft", "energy_above_hull_meV_per_atom": 103, "magnetic_order": "antiferromagnetic"}, "notes_on_the_results": {"on_the_method": {"known_error": "We have no test on magnets or on bands as narrow as its electrons', whose masses depend strongly on the functional, and whose real carriers often hop as small polarons."}}, "run_times": {"this_property": ["r²SCAN+rVV10 single point with band energies, 6 runs (28 atoms, 64 k-points, spin-polarised): from 12 s (bands at 1 k-point) to 3.7 min (bands at 320 k-points) on 16 vCPUs, summing to 9.3 min.", "BoltzTraP2, band interpolation and Boltzmann transport (28 atoms, 12 bands, 382 irreducible k-points): 4 s on 4 vCPUs (AMD EPYC).", "Together these used 2.5 vCPU-hours."]}}